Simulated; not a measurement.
{"formula": "AcMoO3", "space_group": "Imma", "property": "refractive index and optical absorption", "method": {"name": "r²SCAN+U by independent particles, moved to HSE06's gap, without excitons, local fields, phonons or spin–orbit coupling", "program": "dft", "known_error": "We have no test on magnets, and in our tests on 54 other crystals with direct gaps over 1.2 eV, it missed the refractive index measured below the gap by 3% on average."}, "notes": ["In a magnet one shift for all transitions is crude, and those within an ion's own shell, which colour many such crystals, are missing.", "Spin–orbit coupling, which is left out, may change the gap and this spectrum.", "The onsets share the error of HSE06's gap. In our one test on a magnet of a 4d or 5d metal HSE06's gap was about 2 eV wider than the measured one, and in 44 magnetic insulators of 3d metals it missed by 0.7 eV on average.", "Coordinates of k are in the reciprocal axes of the conventional cell.", "The remaining notes are on the crystal's structure and ground state.", "The gap in r²SCAN+U may be too narrow, but a U on Mo or W can also open a gap in a crystal that is really a metal.", "r²SCAN+U can choose the wrong magnetic order, or give one to a crystal that really has none."], "caution": "Some of these results are doubtful; see the notes after them.", "structure": {"cell": {"a": 5.772, "b": 8.23, "c": 5.904}, "sites": [["Ac", "4e", 0, 0.25, 0.4894], ["Mo", "4a", 0, 0, 0], ["O", "4e", 0, 0.25, 0.9109], ["O", "8g", 0.25, 0.0524, 0.25]], "relaxed_in": "r²SCAN+U (U = 2.7 eV on Mo)", "starting_structure": "a calculated one from the Alexandria database"}, "values": {"refractive_index_at_long_wavelengths": 2.31, "electronic_permittivity": 5.32, "refractive_index_at_589_nm": 2.4, "refractive_index_at_589_nm_by_polarisation": {"along a": 2.4, "along b": 2.39, "along c": 2.42}, "birefringence_at_long_wavelengths": 0.028, "birefringence_at_589_nm": 0.03, "abbe_number": 17, "onset_of_direct_absorption_at_1_per_μm_eV": 3.3, "onset_above_band_gap_eV": 0.43, "onset_of_direct_absorption_at_10_per_μm_eV": 3.56, "direct_absorption_at_589_nm_per_μm": 0, "efficiency_of_an_ideal_solar_cell_0.5_μm_thick_by_direct_absorption_percent": 2.0}, "ground_state": {"method": "r²SCAN+U", "program": "dft", "energy_above_hull_meV_per_atom": 9, "magnetic_order": "antiferromagnetic"}, "notes_on_the_results": {"notes": ["Every transition is moved down by 0.39 eV, which makes the least direct gap 3.12 eV, as in HSE06. The band gap in HSE06 is 2.86 eV, and without phonons nothing is absorbed between the two.", "The transition across r²SCAN+U's least direct gap, at the zone-boundary point k = (0.5, 0, 0.5), is forbidden or nearly so: its Kane energy 2|p|²/m is under 0.01 eV. The first transition at that point whose mean Kane energy is 1 eV or more lies 2.34 eV higher.", "The polarisations' onsets lie close together: their spread, from where one reaches 1 per μm to where all do, is 0.07 eV.", "Up to 10 eV, the mean ε₂, smoothed by 0.1 eV, has peaks of 3.8 at 3.9 eV, 8.0 at 6.6 eV and 7.1 at 8.6 eV.", "Sunlight (AM1.5G) offers 2.6 mA/cm² above the band gap of 2.86 eV, of which a film 500 nm thick on a mirror, with no reflection at its front, absorbs 0.9 by direct transitions. With only the radiative loss of a perfect absorber with that gap, a film's efficiency would be 2.0%.", "HSE06 can hold up moments and open a false gap in a compound of a 4d or 5d metal that is really a metal, as many ruthenates and molybdates are.", "The remaining notes are on the crystal's structure and ground state.", "The crystal lies 9 meV per atom above another structure of this formula, one built by analogy in space group Pnma."]}, "run_times": {"this_property": ["HSE06 single point with band energies (10 atoms, 48 k-points, bands at 4 k-points, spin-polarised): 48 s on 16 vCPUs (Intel Xeon).", "PBEsol+U single point (10 atoms, 16 k-points, spin-polarised): 8 s on 4 vCPUs (Intel Xeon).", "HSE06 single point (10 atoms, 48 k-points, spin-polarised): 40 s on 16 vCPUs (Intel Xeon).", "r²SCAN+U single point with independent-particle optics, 2 runs (10 atoms, 300 k-points, spin-polarised): 35 s (1 k-point for the optics, 52 empty bands) and 8.0 min (65 empty bands, k·p interpolation between the k-points) on 16 vCPUs (Intel Xeon).", "Together these used 2.7 vCPU-hours."]}}